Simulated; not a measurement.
{"reaction": "HfEt(NMe2)3 → HfEt(NMe2)2 + NMe2", "what": "Loss of NMe2 from tris(dimethylamido)(ethyl)hafnium as a radical, in the gas", "ligands": {"Et": "ethyl", "NMe2": "dimethylamido"}, "about": "Each species is calculated as one uncharged molecule in vacuum, in its lowest form found, whatever its form in a real solid, liquid or vapour. Molecules are chosen to fill series, and some have never been made.", "series": ["Loss of NMe2 from MEt(NMe2)3 as a radical, in the gas", "Loss of X from HfEtX3 as a radical, in the gas", "Loss of NMe2 from Hf(NMe2)3Z as a radical, in the gas"], "method": {"program": "The DFT code, in Gaussian basis sets, with all electrons and scalar relativity (X2C).", "structures": "Shapes, conformers and spins were searched with the learned potential OrbMol-v2. The lowest few of each spin were then relaxed in PBE0-D3(BJ), which also gave the harmonic vibrations. That used x2c-TZVPPall on C and H, and the energies' basis on other atoms.", "energies": "Single points on those structures, each with a search for lower electronic states, in x2c-TZVPPall (quadruple zeta from K on) with added diffuse functions, and with no counterpoise correction. Open shells are unrestricted, and so is a singlet where that lowers it. Each species has the spin that is lowest in ωB97M-V, which is the main method. ωB97M(2) is a double hybrid. Its second-order term can fail badly for a partly filled d shell, above all in the first row.", "CCSD(T)": "On restricted Hartree–Fock orbitals, in x2c-TZVPPall, plus MP2's change on going to x2c-QZVPPall with added diffuse functions. Hf to Hg instead have cc-pwCVTZ-PP and cc-pwCVQZ-PP, with core potentials. The valence is correlated, with any shells just under it, and the rest is frozen. It isn't extrapolated to a complete basis.", "thermal_terms": "An ideal gas at 1 bar, of rigid rotors with PBE0-D3(BJ)'s unscaled harmonic vibrations. The entropy of modes under about 100 cm⁻¹ is damped by Grimme's formula. Only one conformer counts, so entropies and free energies of floppy molecules are rough. All the methods share these terms, and the spin–orbit shift.", "charges_and_bond_orders": "Intrinsic charges and spin populations come from the DFT code's own form of intrinsic atomic orbitals, and bond orders are Wiberg–Mayer indices in similar orbitals.", "spin_orbit_coupling": "Its shift is that of self-consistent two-component PBE0, in a triple-zeta basis with spin–orbit core potentials on heavy atoms. A light degenerate radical has its first-order lowering instead, and a free F, Cl or Br atom has its hydride's shift plus that lowering (an atom's from the DFT code's built-in PBE atom)."}, "check_against_measurements": "This reaction counts as unchecked, as the check had too few cases like it. On 30 measured transition metals' bond enthalpies (nearly all to F, Cl or methyl, and none of them to Zr or Hf), ωB97M-V is off by a mean of 18 kJ/mol (4.8%), and passes the marks that were set beforehand.", "check_of_the_search": "Of 139 random reactions that were searched again, with 2.5 times the effort and other random starts, 0 of 263 species and 2 of 32 saddles came out over 4 kJ/mol lower. The largest fall in a barrier was 41 kJ/mol (13%). The reaction enthalpies moved by a mean of 0.1 kJ/mol (0.04%). That leaves out 1 whose repeat hadn't ended.", "products_less_reactants": {"enthalpy_at_298_K_kJ_per_mol": {"ωB97M-V": 408.2, "PBE0-D3(BJ)": 386.4, "r²SCAN-D4": 375.7, "ωB97M(2)": 413.7, "CCSD(T)": 412.8}, "agreement": "The 5 values agree on its sign. They span 38 kJ/mol, or 9% of ωB97M-V's.", "its_parts_kJ_per_mol": {"ωB97M-V electronic energy": 418.8, "spin–orbit shift": 0.1, "PBE0-D3(BJ) zero-point energy": -12.5, "heating to 298 K": 1.9}, "PBE0-D3(BJ)_entropy_at_298_K_J_per_mol_K": 194, "ωB97M-V_Gibbs_energy_at_1_bar_kJ_per_mol": {"298 K": 350, "500 K": 310, "700 K": 271}, "D3(BJ)_dispersion's_part_of_PBE0's_value_kJ_per_mol": 21.1}, "the_broken_bond_in_PBE0-D3(BJ)": {"ligand": "NMe2", "distances_Å": {"Hf–N": 2.025}, "bond_order": 1.0, "relaxed_force_constant_N_per_m": 308, "ligand's_intrinsic_charge_e": -0.31, "ligand's_Bader_charge_e": -0.59, "electronic_energy_to_part_the_unrelaxed_fragments_kJ_per_mol": 421, "their_relaxation_afterwards_kJ_per_mol": {"the rest": -23, "the ligand": -2}}, "ceilings_on_the_rate": {"method": "A rough ceiling, as no path was searched: the equilibrium constant, times the rate at which the two products would rejoin if every collision of hard spheres 5 Å across did so, and at most kT/h. A barrier to rejoining, a change of spin or the need to line up makes the real rate lower, perhaps by powers of ten. It's the forward rate alone, in the high-pressure limit, so a small molecule at a reactor's pressure can be far slower, and a surface far faster. The rates aren't checked against measurements, and an error of 10 kJ/mol changes one 8-fold at 300 °C. The methods share their entropies, whose error can be tenfold too, and isn't in the spread.", "200 °C": {"log10_of_the_rate_per_s": {"ωB97M-V": -25.1, "PBE0-D3(BJ)": -22.7, "r²SCAN-D4": -21.5, "ωB97M(2)": -25.7, "CCSD(T)": -25.6}, "spread_across_methods_in_powers_of_ten": 4.2, "in_ωB97M-V": {"set_by": "the products' parting", "ΔH_kJ_per_mol": 407, "log10_of_the_prefactor_of_exp(−ΔH/RT)_per_s": 19.8}}, "300 °C": {"log10_of_the_rate_per_s": {"ωB97M-V": -17.2, "PBE0-D3(BJ)": -15.2, "r²SCAN-D4": -14.3, "ωB97M(2)": -17.7, "CCSD(T)": -17.6}, "spread_across_methods_in_powers_of_ten": 3.5, "in_ωB97M-V": {"set_by": "the products' parting", "ΔH_kJ_per_mol": 406, "log10_of_the_prefactor_of_exp(−ΔH/RT)_per_s": 19.7}}, "400 °C": {"log10_of_the_rate_per_s": {"ωB97M-V": -11.7, "PBE0-D3(BJ)": -10.0, "r²SCAN-D4": -9.2, "ωB97M(2)": -12.1, "CCSD(T)": -12.1}, "spread_across_methods_in_powers_of_ten": 3.0, "in_ωB97M-V": {"set_by": "the products' parting", "ΔH_kJ_per_mol": 404, "log10_of_the_prefactor_of_exp(−ΔH/RT)_per_s": 19.7}}}, "species": [{"species": "HfEt(NMe2)3", "name": "tris(dimethylamido)(ethyl)hafnium", "formula": "C8H23HfN3", "spin": "singlet", "starts_relaxed": {"by the learned potential": 32, "by DFT, until clearly higher": 1}, "in_PBE0-D3(BJ)": {"bonds_to_the_centre": [{"ligand": "Et", "count": 1, "distances_Å": {"Hf–C": 2.243}, "bond_order": 0.77, "relaxed_force_constant_N_per_m": 174, "ligand's_intrinsic_charge_e": -0.44}, {"ligand": "NMe2", "count": 3, "distances_Å": {"Hf–N": 2.025}, "bond_order": 1.0, "relaxed_force_constant_N_per_m": 308, "ligand's_intrinsic_charge_e": -0.31}], "angles_degrees": {"C–Hf–N": [106, 108], "N–Hf–N": [112]}, "centre's_charge_e": {"intrinsic": 1.36, "Bader": 2.38}, "dipole_moment_D": 1.33, "highest_filled_level_eV": -5.97, "orbital_gap_eV": 5.66, "zero_point_energy_kJ_per_mol": 806.6, "entropy_at_298_K_J_per_mol_K": 608, "strongest_harmonic_infrared_bands_[cm⁻¹,km/mol]": [[984, 345], [1295, 164], [2969, 607], [3007, 331], [3051, 141]], "atoms_Å": "Hf 0.000 0.000 0.000; C -1.336 2.639 -1.292; C -0.272 2.208 -0.283; H -1.092 2.301 -2.303; H -1.462 3.726 -1.347; H -2.318 2.221 -1.047; H -0.511 2.630 0.705; H 0.695 2.656 -0.552; C 1.508 -1.461 -2.372; N 0.347 -0.814 -1.821; C -0.737 -0.725 -2.770; H 2.307 -1.518 -1.630; H 1.285 -2.487 -2.696; H 1.899 -0.923 -3.248; H -1.606 -0.220 -2.331; H -1.073 -1.717 -3.104; H -0.456 -0.152 -3.665; C 1.702 -0.722 2.580; N 1.581 -0.199 1.246; C 2.828 0.322 0.738; H 0.741 -1.103 2.932; H 2.042 0.045 3.291; H 2.424 -1.550 2.628; H 3.216 1.142 1.360; H 2.703 0.726 -0.275; H 3.607 -0.452 0.683; C -2.719 -1.593 0.362; N -1.722 -0.668 0.827; C -2.061 -0.082 2.103; H -2.431 -2.020 -0.600; H -3.699 -1.110 0.237; H -2.858 -2.427 1.065; H -2.158 -0.842 2.892; H -3.007 0.477 2.062; H -1.288 0.624 2.430"}}, {"species": "HfEt(NMe2)2", "name": "bis(dimethylamido)(ethyl)hafnium", "formula": "C6H17HfN2", "spin": "doublet", "⟨S²⟩_in_ωB97M-V": 0.752, "starts_relaxed": {"by the learned potential": 32, "by DFT, until clearly higher": 2}, "in_PBE0-D3(BJ)": {"bonds_to_the_centre": [{"ligand": "Et", "count": 1, "distances_Å": {"Hf–C": 2.218}, "bond_order": 0.84, "relaxed_force_constant_N_per_m": 168, "ligand's_intrinsic_charge_e": -0.41}, {"ligand": "NMe2", "count": 2, "distances_Å": {"Hf–N": 2.014}, "bond_order": 1.05, "relaxed_force_constant_N_per_m": 318, "ligand's_intrinsic_charge_e": -0.3}], "angles_degrees": {"C–Hf–N": [115, 122], "N–Hf–N": [123]}, "centre's_charge_e": {"intrinsic": 1.0, "Bader": 1.81}, "centre's_intrinsic_spin_population": 1.04, "dipole_moment_D": 1.01, "highest_filled_level_eV": -4.16, "orbital_gap_eV": 3.09, "zero_point_energy_kJ_per_mol": 591.3, "entropy_at_298_K_J_per_mol_K": 522, "strongest_harmonic_infrared_bands_[cm⁻¹,km/mol]": [[981, 186], [1295, 96], [2978, 423], [3018, 196], [3074, 93]], "atoms_Å": "Hf 0.000 0.000 0.000; C 3.132 -0.585 -0.908; C 1.974 -1.010 -0.011; H 2.864 -0.647 -1.966; H 4.027 -1.202 -0.773; H 3.431 0.449 -0.714; H 1.723 -2.068 -0.197; H 2.287 -0.979 1.047; C -1.603 2.344 -1.319; N -0.395 1.572 -1.195; C 0.647 2.040 -2.079; H -2.377 1.974 -0.642; H -2.010 2.300 -2.339; H -1.434 3.403 -1.079; H 0.920 3.083 -1.870; H 0.344 1.980 -3.133; H 1.556 1.440 -1.970; C -2.694 -0.361 1.533; N -1.338 -0.777 1.287; C -0.958 -1.905 2.106; H -3.411 -1.165 1.318; H -2.842 -0.058 2.578; H -2.962 0.492 0.904; H 0.075 -2.208 1.905; H -1.027 -1.671 3.177; H -1.596 -2.779 1.915"}}, {"species": "NMe2", "name": "dimethylaminyl radical", "formula": "C2H6N", "smiles": "C[N]C", "spin": "doublet", "⟨S²⟩_in_ωB97M-V": 0.754}], "run_times": ["search over shapes, conformers and spins, with the learned potential OrbMol-v2, 3 runs (9 to 35 atoms): 11 to 424 s each on 4 vCPUs (AMD EPYC).", "PBE0-D3(BJ) relaxations and vibrations, in the DFT code, 2 runs (26 to 35 atoms): 565 to 766 s each on 16 vCPUs (AMD EPYC).", "single points in four functionals, with PBE0's charges and bond orders, in the DFT code, 2 runs (26 to 35 atoms): 289 to 304 s each on 16 vCPUs (AMD EPYC).", "PBE0-D3(BJ) relaxations and vibrations, in the DFT code (9 atoms): 16 s on 4 vCPUs (AMD EPYC).", "single points in four functionals, with PBE0's charges and bond orders, in the DFT code (9 atoms): 31 s on 4 vCPUs (AMD EPYC).", "PBE0 single points without and with spin–orbit coupling, in the DFT code (35 atoms): 40 s on 16 vCPUs (AMD EPYC).", "CCSD(T) in a triple-zeta basis, and MP2 in a quadruple-zeta one, in the DFT code (35 atoms): 97 s on one H100.", "PBE0 single points without and with spin–orbit coupling, in the DFT code (26 atoms): 153 s on 8 vCPUs (AMD EPYC).", "CCSD(T) in a triple-zeta basis, and MP2 in a quadruple-zeta one, in the DFT code (26 atoms): 90 s on one H200.", "PBE0 single points without and with spin–orbit coupling, in the DFT code (9 atoms): 23 s on 4 vCPUs (AMD EPYC).", "CCSD(T) in a triple-zeta basis, and MP2 in a quadruple-zeta one, in the DFT code (9 atoms): 28 s on 8 vCPUs (AMD EPYC).", "PBE0-D3(BJ) single points of the two unrelaxed fragments, in the DFT code (26 atoms): 45 s on 8 vCPUs (AMD EPYC)."]}